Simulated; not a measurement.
{"material": "amorphous Hf₀.₇Mg₀.₃O₁.₇ on monolayer WSe₂", "family": "amorphous insulators on monolayer channels", "design": {"channel": "WSe2", "host": "Hf", "guest": "Mg", "share": 0.3, "nitrogen": 0}, "what": "one periodic stack of amorphous Hf₀.₇Mg₀.₃O₁.₇ and monolayer WSe₂, with two interfaces", "formula": "Hf33Mg14W12H8O84Se24", "method": "A stack is periodic, with one perfect trigonal prismatic sheet of 12 formula units between the two faces of a film of the insulator. The film was melted and quenched alone by the learned potential PET-MAD, with every mass set to 25 u, and four hydrogens on each face, which extra anions balance (two H₂O in an oxide). Restraints kept it within 21 Å, the anions apart, and each hydrogen on an anion near its face. That potential, with D3's dispersion, laid the sheet on the film and set the stack's height. Then r²SCAN+rVV10 relaxed its atoms for up to about eight steps at Γ, and r²SCAN at one other k-point lined up the sheet and the film's middle by the potentials at their atoms. The insulator's edges are medians over 6 cells of the glass alone, which PET-MAD quenched and r²SCAN relaxed. They are from PBE0 with 1/ε∞ of exact exchange, in one snapshot of PET-MAD's zero-point and 300 K vibrations. The sheet is cut from the 2H crystal, as r²SCAN+rVV10 relaxes that. Its edges are the free sheet's in HSE06, each moved as spin–orbit coupling moves r²SCAN's. The code is our DFT code, but for the crystal, the spin–orbit shifts and the glass's ε∞, which are VASP's.", "check_against_measurements": {"summary": "This method failed its check, against 20 barriers for holes by photoemission on MoS₂ and WS₂ of one or more layers. A change of insulator was 1.31 eV off (root mean square), where 0.5 was allowed and predicting no change gives 1.28. The values were 1.0 eV off, and the worst, one each of TiO₂ and ZnO, 2.5 eV. Three changes of channel on silica were 0.95 eV off, against 0.57. Six conduction edges by internal photoemission were from 0.4 eV too low to 1.4 eV too high. These figures are from before hydrogen was tethered to the anions in the melt. The channel's gap, which the barrier for electrons subtracts, is unchecked, as are the density, the permittivity and the bonds.", "properties": {}}, "caveats": ["The barriers rest on the dipoles of the film's faces, which the potential and the assumed amount of hydrogen set, and the standard errors leave that out. The potential feels no long-range field, and nothing keeps a film unpolarised. So a stack's barriers are for the film's middle, between faces whose own can differ by 2 eV. An insulator that is grown on a sheet may meet it quite differently, and its screening of the sheet's gap isn't included.", "A stack has a gap if r²SCAN gives it over 0.3 eV at its one k-point. The others are averaged in, and the mean is unsound if they are the majority.", "By our own rule, a cell is partly crystallised if its cations' strongest Bragg peak is over half a perfect crystal's. Glassy ones have 0.15 to 0.4 of it, and some lie between.", "The hybrid's gaps of these glasses can miss those of real films by about 2 eV either way. Silica's is 9.9 eV against a measured 8.9 (Afanas'ev and Stesmans, 2000).", "The quick quench leaves defects in some films, such as molecules of water, or silicon with under four anions."], "this_stack": {"electron_barrier_ev": 1.879, "hole_barrier_ev": 2.446, "r2scan_gap_at_one_k_point_ev": 2.282}, "mean_of_all_stacks": {"electron_barrier_ev": 1.982, "hole_barrier_ev": 2.342, "percent_with_a_gap": 100.0}, "partly_crystallised": false, "strongest_bragg_peak_of_the_cations": 0.244, "closest_pair_across_without_hydrogen": {"atoms": "Se–O", "angstrom": 2.89}, "hydrogens_on_no_anion": 0, "oxygens_with_two_or_more_hydrogens": 0, "quench_ps": 14.1, "structure_from_learned_potential": {"lattice_angstrom": [[11.424, 0.0, 0.0], [-5.712, 9.894, 0.0], [0.0, 0.0, 23.763]], "sites_fractional": [["W", 0.1387, 0.6221, 0.0693], ["Se", 0.8073, 0.2916, 0.9974], ["Se", 0.8079, 0.2913, 0.1377], ["W", 0.3081, 0.9595, 0.0683], ["Se", 0.975, 0.625, 0.9987], ["Se", 0.9735, 0.6245, 0.139], ["W", 0.1412, 0.1252, 0.0676], ["Se", 0.8084, 0.7915, 0.9977], ["Se", 0.8075, 0.7922, 0.1381], ["W", 0.3089, 0.4584, 0.0679], ["Se", 0.9747, 0.1242, 0.9972], ["Se", 0.974, 0.1245, 0.1373], ["W", 0.4767, 0.7913, 0.0685], ["Se", 0.1414, 0.4577, 0.9985], ["Se", 0.1391, 0.4544, 0.1375], ["W", 0.4758, 0.2929, 0.0677], ["Se", 0.1413, 0.9573, 0.9981], ["Se", 0.1404, 0.9591, 0.138], ["W", 0.6416, 0.6252, 0.0678], ["Se", 0.3087, 0.292, 0.9977], ["Se", 0.3087, 0.2921, 0.1373], ["W", 0.8076, 0.9581, 0.0674], ["Se", 0.475, 0.6252, 0.9977], ["Se", 0.4751, 0.6245, 0.1382], ["W", 0.6416, 0.1252, 0.0677], ["Se", 0.3068, 0.7886, 0.0011], ["Se", 0.3084, 0.7918, 0.1373], ["W", 0.8079, 0.4584, 0.0681], ["Se", 0.4746, 0.1254, 0.9983], ["Se", 0.4756, 0.1262, 0.1379], ["W", 0.9738, 0.7909, 0.0685], ["Se", 0.6422, 0.4591, 0.9975], ["Se", 0.6418, 0.4589, 0.1381], ["W", 0.9729, 0.2898, 0.0673], ["Se", 0.6399, 0.9576, 0.9973], ["Se", 0.6425, 0.9594, 0.1381], ["Hf", 0.2232, 0.7518, 0.51], ["O", 0.3812, 0.7357, 0.4733], ["O", 0.7276, 0.6323, 0.2984], ["Mg", 0.7184, 0.4498, 0.3438], ["O", 0.0901, 0.6345, 0.7829], ["O", 0.5118, 0.7699, 0.3024], ["O", 0.2957, 0.3209, 0.5762], ["O", 0.2486, 0.7419, 0.6859], ["Hf", 0.4233, 0.1328, 0.7384], ["Hf", 0.0369, 0.5883, 0.705], ["O", 0.4289, 0.6063, 0.5653], ["O", 0.0321, 0.7283, 0.65], ["Hf", 0.8838, 0.2943, 0.3666], ["Hf", 0.4771, 0.4643, 0.5295], ["O", 0.0513, 0.4428, 0.411], ["O", 0.085, 0.8725, 0.8118], ["O", 0.8566, 0.2211, 0.4535], ["Mg", 0.1447, 0.0428, 0.769], ["Hf", 0.8531, 0.7825, 0.3501], ["O", 0.9742, 0.0023, 0.4019], ["Hf", 0.2091, 0.4534, 0.5991], ["Hf", 0.2383, 0.8923, 0.6386], ["Mg", 0.3337, 0.7964, 0.2968], ["O", 0.0438, 0.632, 0.4652], ["Mg", 0.5179, 0.8925, 0.8658], ["O", 0.1537, 0.8598, 0.5563], ["O", 0.331, 0.2065, 0.7856], ["O", 0.8661, 0.713, 0.5593], ["O", 0.6889, 0.0049, 0.5648], ["O", 0.9475, 0.0578, 0.5148], ["O", 0.5467, 0.0938, 0.4858], ["O", 0.328, 0.4816, 0.6704], ["Mg", 0.1638, 0.2254, 0.5113], ["O", 0.2661, 0.908, 0.4555], ["Hf", 0.0197, 0.2777, 0.7102], ["O", 0.6213, 0.2584, 0.7543], ["O", 0.1497, 0.1508, 0.2538], ["O", 0.8329, 0.6073, 0.3954], ["O", 0.3862, 0.8877, 0.5607], ["Mg", 0.2434, 0.4596, 0.4362], ["O", 0.1958, 0.3138, 0.3717], ["O", 0.5829, 0.5104, 0.6063], ["Hf", 0.5319, 0.6334, 0.6635], ["Hf", 0.5387, 0.5922, 0.3212], ["O", 0.8069, 0.4276, 0.4968], ["O", 0.6366, 0.5676, 0.4825], ["O", 0.0688, 0.4581, 0.6543], ["Hf", 0.0328, 0.6189, 0.378], ["O", 0.9558, 0.9347, 0.2958], ["O", 0.1448, 0.6288, 0.8827], ["Mg", 0.6854, 0.4572, 0.7524], ["Hf", 0.532, 0.0847, 0.4015], ["O", 0.4222, 0.9015, 0.3668], ["Hf", 0.8241, 0.0268, 0.4429], ["O", 0.0443, 0.0066, 0.6126], ["O", 0.2151, 0.0104, 0.6953], ["Mg", 0.8977, 0.7317, 0.7924], ["O", 0.5841, 0.7686, 0.8708], ["O", 0.8888, 0.1287, 0.7631], ["Hf", 0.2189, 0.4853, 0.3123], ["O", 0.3569, 0.914, 0.8931], ["O", 0.1457, 0.3833, 0.5086], ["O", 0.3533, 0.9572, 0.7768], ["O", 0.2093, 0.0969, 0.3527], ["O", 0.9005, 0.468, 0.3305], ["Mg", 0.8438, 0.3334, 0.6373], ["O", 0.3908, 0.582, 0.38], ["O", 0.6377, 0.1986, 0.6053], ["O", 0.1995, 0.6444, 0.3431], ["O", 0.9636, 0.8189, 0.4616], ["O", 0.7541, 0.4448, 0.6401], ["O", 0.4129, 0.4864, 0.8213], ["O", 0.5296, 0.4178, 0.3529], ["O", 0.1471, 0.1922, 0.7194], ["O", 0.1602, 0.4013, 0.7682], ["Hf", 0.371, 0.0759, 0.5157], ["O", 0.6487, 0.999, 0.4066], ["O", 0.895, 0.3378, 0.8425], ["O", 0.0629, 0.8099, 0.3562], ["O", 0.649, 0.0766, 0.8453], ["O", 0.4392, 0.9989, 0.6737], ["O", 0.1443, 0.5766, 0.554], ["O", 0.8956, 0.2997, 0.5614], ["Mg", 0.7152, 0.2181, 0.5235], ["O", 0.3333, 0.0946, 0.5971], ["Hf", 0.754, 0.1903, 0.7861], ["O", 0.2713, 0.912, 0.2602], ["O", 0.6766, 0.7664, 0.3754], ["Hf", 0.1375, 0.9585, 0.4178], ["Hf", 0.6262, 0.0314, 0.6425], ["Mg", 0.1468, 0.9758, 0.2794], ["O", 0.3464, 0.3664, 0.462], ["Hf", 0.8252, 0.6487, 0.6425], ["Hf", 0.3359, 0.3843, 0.7542], ["O", 0.3732, 0.4751, 0.2774], ["Hf", 0.514, 0.7965, 0.4044], ["O", 0.8267, 0.1505, 0.6576], ["O", 0.5282, 0.8163, 0.6357], ["Hf", 0.5529, 0.3151, 0.6166], ["O", 0.6475, 0.845, 0.4774], ["Hf", 0.3579, 0.2864, 0.3884], ["O", 0.0331, 0.3198, 0.3029], ["Mg", 0.9013, 0.1312, 0.5836], ["O", 0.4162, 0.2673, 0.6785], ["O", 0.864, 0.1113, 0.356], ["O", 0.5269, 0.7282, 0.7378], ["Mg", 0.7632, 0.9344, 0.7412], ["O", 0.1832, 0.0697, 0.4938], ["Hf", 0.043, 0.1372, 0.328], ["Hf", 0.2163, 0.8041, 0.83], ["O", 0.0828, 0.2542, 0.6253], ["Hf", 0.4246, 0.8355, 0.7324], ["Hf", 0.8234, 0.6081, 0.482], ["Hf", 0.5236, 0.8186, 0.5446], ["Hf", 0.2108, 0.1684, 0.6414], ["O", 0.4005, 0.1566, 0.4256], ["Hf", 0.9913, 0.4282, 0.4985], ["O", 0.8624, 0.6077, 0.7264], ["O", 0.3687, 0.7634, 0.8087], ["Hf", 0.5896, 0.665, 0.81], ["O", 0.7179, 0.5658, 0.8263], ["O", 0.5494, 0.513, 0.7273], ["O", 0.9021, 0.3723, 0.7294], ["O", 0.7825, 0.8059, 0.7831], ["O", 0.629, 0.9979, 0.7301], ["Hf", 0.0049, 0.9108, 0.5404], ["Mg", 0.0868, 0.4805, 0.8235], ["O", 0.738, 0.7537, 0.6614], ["O", 0.2604, 0.6214, 0.2469], ["O", 0.5015, 0.2932, 0.5344], ["O", 0.6813, 0.2513, 0.3637], ["H", 0.5954, 0.8492, 0.2918], ["H", 0.3202, 0.6147, 0.2202], ["H", 0.2263, 0.2345, 0.2416], ["H", 0.2817, 0.9095, 0.22], ["H", 0.1897, 0.6366, 0.9178], ["H", 0.3837, 0.0062, 0.9015], ["H", 0.7023, 0.5201, 0.8619], ["H", 0.8701, 0.3088, 0.8809]]}, "structure_after_r2scan": {"lattice_angstrom": [[11.424, 0.0, 0.0], [-5.712, 9.894, 0.0], [0.0, 0.0, 23.763]], "sites_fractional": [["W", 0.1138, 0.6079, 0.0701], ["Se", 0.7822, 0.2769, 0.9985], ["Se", 0.7825, 0.2764, 0.1391], ["W", 0.2822, 0.9443, 0.069], ["Se", 0.9493, 0.61, 0.999], ["Se", 0.9481, 0.6099, 0.1402], ["W", 0.1153, 0.1102, 0.0686], ["Se", 0.783, 0.7767, 0.9979], ["Se", 0.782, 0.777, 0.1391], ["W", 0.2826, 0.444, 0.0686], ["Se", 0.949, 0.1096, 0.9978], ["Se", 0.9486, 0.109, 0.1392], ["W", 0.4498, 0.7765, 0.069], ["Se", 0.1148, 0.4426, 0.9989], ["Se", 0.114, 0.4401, 0.1394], ["W", 0.45, 0.2784, 0.0685], ["Se", 0.1155, 0.9429, 0.9985], ["Se", 0.1152, 0.9441, 0.1392], ["W", 0.6163, 0.6106, 0.0683], ["Se", 0.2824, 0.2774, 0.9981], ["Se", 0.2832, 0.2779, 0.1381], ["W", 0.7826, 0.9433, 0.0683], ["Se", 0.4491, 0.6104, 0.9978], ["Se", 0.4503, 0.61, 0.1387], ["W", 0.6158, 0.1101, 0.0687], ["Se", 0.2807, 0.7748, 0.001], ["Se", 0.2825, 0.7776, 0.1388], ["W", 0.7825, 0.4439, 0.0691], ["Se", 0.4492, 0.1111, 0.999], ["Se", 0.4499, 0.1118, 0.1389], ["W", 0.9487, 0.7763, 0.0691], ["Se", 0.6169, 0.4444, 0.998], ["Se", 0.6159, 0.4444, 0.1392], ["W", 0.9483, 0.275, 0.0687], ["Se", 0.615, 0.9432, 0.9983], ["Se", 0.6165, 0.9437, 0.1391], ["Hf", 0.2312, 0.7586, 0.5091], ["O", 0.3901, 0.7431, 0.4734], ["O", 0.7298, 0.636, 0.297], ["Mg", 0.7195, 0.4502, 0.3455], ["O", 0.1016, 0.6378, 0.782], ["O", 0.5152, 0.7696, 0.2969], ["O", 0.3023, 0.324, 0.5758], ["O", 0.2577, 0.7472, 0.6853], ["Hf", 0.4299, 0.1344, 0.7385], ["Hf", 0.0474, 0.5936, 0.7044], ["O", 0.4334, 0.6092, 0.5642], ["O", 0.0415, 0.733, 0.6485], ["Hf", 0.8857, 0.2954, 0.3679], ["Hf", 0.484, 0.4689, 0.5291], ["O", 0.056, 0.4478, 0.4108], ["O", 0.094, 0.8748, 0.8119], ["O", 0.8628, 0.2259, 0.4547], ["Mg", 0.152, 0.0459, 0.7694], ["Hf", 0.8542, 0.7846, 0.3487], ["O", 0.9762, 0.0028, 0.4023], ["Hf", 0.2175, 0.4585, 0.5985], ["Hf", 0.2461, 0.8973, 0.6378], ["Mg", 0.3384, 0.7977, 0.2946], ["O", 0.0513, 0.6387, 0.4646], ["Mg", 0.5255, 0.8926, 0.8656], ["O", 0.1634, 0.8675, 0.5546], ["O", 0.3387, 0.2085, 0.7858], ["O", 0.8723, 0.7177, 0.5596], ["O", 0.6943, 0.0145, 0.5625], ["O", 0.9534, 0.0612, 0.516], ["O", 0.5506, 0.0984, 0.4865], ["O", 0.3372, 0.4856, 0.6696], ["Mg", 0.1707, 0.2298, 0.5109], ["O", 0.2758, 0.9152, 0.4539], ["Hf", 0.0282, 0.2808, 0.7095], ["O", 0.6293, 0.2602, 0.7525], ["O", 0.1547, 0.1545, 0.2549], ["O", 0.8367, 0.6126, 0.3952], ["O", 0.3917, 0.8893, 0.5618], ["Mg", 0.2468, 0.461, 0.4359], ["O", 0.1973, 0.3156, 0.3728], ["O", 0.5893, 0.5162, 0.6061], ["Hf", 0.5406, 0.6377, 0.6632], ["Hf", 0.54, 0.5945, 0.319], ["O", 0.8138, 0.4338, 0.4955], ["O", 0.643, 0.5717, 0.4822], ["O", 0.0796, 0.4634, 0.6538], ["Hf", 0.0352, 0.6212, 0.3774], ["O", 0.9585, 0.9386, 0.2956], ["O", 0.151, 0.6295, 0.8824], ["Mg", 0.696, 0.4609, 0.7515], ["Hf", 0.5326, 0.0842, 0.4021], ["O", 0.4304, 0.9009, 0.3653], ["Hf", 0.8285, 0.0299, 0.4444], ["O", 0.0564, 0.0065, 0.6137], ["O", 0.2249, 0.0141, 0.6961], ["Mg", 0.9056, 0.7351, 0.7936], ["O", 0.5907, 0.768, 0.8715], ["O", 0.8963, 0.1299, 0.761], ["Hf", 0.2189, 0.487, 0.3129], ["O", 0.3652, 0.9145, 0.8944], ["O", 0.1497, 0.3857, 0.5086], ["O", 0.3625, 0.9602, 0.7777], ["O", 0.212, 0.1002, 0.3541], ["O", 0.9011, 0.4688, 0.3315], ["Mg", 0.8491, 0.3385, 0.6385], ["O", 0.392, 0.586, 0.3788], ["O", 0.6448, 0.2057, 0.6063], ["O", 0.2006, 0.6488, 0.3413], ["O", 0.9706, 0.8226, 0.4622], ["O", 0.7616, 0.4523, 0.6404], ["O", 0.4226, 0.4878, 0.82], ["O", 0.5326, 0.4219, 0.3529], ["O", 0.1557, 0.1959, 0.7188], ["O", 0.169, 0.4048, 0.7671], ["Hf", 0.377, 0.0837, 0.5155], ["O", 0.6515, 0.0024, 0.4105], ["O", 0.9023, 0.3382, 0.8409], ["O", 0.0656, 0.8132, 0.3549], ["O", 0.6536, 0.0773, 0.8436], ["O", 0.447, 0.003, 0.6738], ["O", 0.1528, 0.5828, 0.5529], ["O", 0.9024, 0.3089, 0.5622], ["Mg", 0.7209, 0.2222, 0.5238], ["O", 0.3416, 0.1003, 0.5974], ["Hf", 0.7604, 0.1899, 0.7846], ["O", 0.2842, 0.9256, 0.2624], ["O", 0.6774, 0.768, 0.3739], ["Hf", 0.1403, 0.9594, 0.4177], ["Hf", 0.633, 0.0366, 0.6416], ["Mg", 0.1501, 0.9777, 0.2812], ["O", 0.3527, 0.3716, 0.4619], ["Hf", 0.8349, 0.6558, 0.6433], ["Hf", 0.3454, 0.3866, 0.753], ["O", 0.3712, 0.4723, 0.2781], ["Hf", 0.5196, 0.7994, 0.4042], ["O", 0.8332, 0.1551, 0.6567], ["O", 0.5408, 0.8215, 0.6342], ["Hf", 0.5599, 0.3219, 0.6172], ["O", 0.6567, 0.8462, 0.4779], ["Hf", 0.3618, 0.2903, 0.3884], ["O", 0.0337, 0.3198, 0.3038], ["Mg", 0.9075, 0.1406, 0.5826], ["O", 0.4224, 0.2721, 0.6792], ["O", 0.8654, 0.1124, 0.358], ["O", 0.5341, 0.7304, 0.7375], ["Mg", 0.7721, 0.9327, 0.7366], ["O", 0.1889, 0.0739, 0.4929], ["Hf", 0.0448, 0.139, 0.3286], ["Hf", 0.2245, 0.8061, 0.8304], ["O", 0.0895, 0.2567, 0.6245], ["Hf", 0.4328, 0.839, 0.7323], ["Hf", 0.8301, 0.6141, 0.4819], ["Hf", 0.531, 0.8234, 0.544], ["Hf", 0.2195, 0.1728, 0.6413], ["O", 0.4094, 0.1655, 0.4257], ["Hf", 0.9983, 0.4353, 0.499], ["O", 0.8739, 0.6147, 0.7264], ["O", 0.377, 0.7652, 0.8081], ["Hf", 0.5981, 0.6677, 0.81], ["O", 0.7255, 0.5671, 0.8259], ["O", 0.5604, 0.5172, 0.726], ["O", 0.9098, 0.3763, 0.728], ["O", 0.7903, 0.8089, 0.7833], ["O", 0.6374, 0.9992, 0.7287], ["Hf", 0.0112, 0.9148, 0.541], ["Mg", 0.0945, 0.4824, 0.823], ["O", 0.7483, 0.7621, 0.6628], ["O", 0.2602, 0.6192, 0.2462], ["O", 0.5092, 0.2995, 0.5349], ["O", 0.6829, 0.2506, 0.3653], ["H", 0.5992, 0.8499, 0.2875], ["H", 0.3207, 0.6113, 0.2201], ["H", 0.2314, 0.2411, 0.2453], ["H", 0.3293, 0.9653, 0.2274], ["H", 0.1976, 0.637, 0.9171], ["H", 0.3999, 0.0107, 0.8952], ["H", 0.7096, 0.5193, 0.861], ["H", 0.8763, 0.3098, 0.8793]]}, "definitions": "The barrier for holes is the channel's valence edge less the insulator's, and that for electrons is the insulator's conduction edge less the channel's. By our own rule, the glass's valence edge passes over one filled level for every 20 anions, which in oxides usually puts it 0.2 to 0.7 eV under the highest, and with nitrogen can put it further. Its conduction edge passes over up to as many empty levels that are spread over fewer than ten atoms.", "run_times": ["r²SCAN and HSE06 on the channel in our DFT code, 2 runs (3 to 12 atoms): 24 to 45 s each on 16 vCPUs (AMD EPYC, Intel Xeon).", "melt, quench and vibrations of the glass with PET-MAD, 6 runs (108 atoms): 838 to 2,374 s each on 4 vCPUs (AMD EPYC, Intel Xeon).", "r²SCAN relaxation of the glass in our DFT code, 6 runs (108 atoms): 96 to 877 s each on 16 vCPUs (AMD EPYC).", "levels of the glass in our DFT code, once with HSE06 and twice with dielectric-dependent PBE0, 6 runs (108 atoms): 447 to 866 s each on 16 vCPUs (AMD EPYC).", "melt and quench of the film with PET-MAD, 16 runs (139 atoms): 1,595 to 2,445 s each on 4 vCPUs (AMD EPYC).", "relaxation of the sheet on the film with PET-MAD and D3, 16 runs (175 atoms): 423 to 785 s each on 4 vCPUs (AMD EPYC).", "r²SCAN+rVV10 relaxation of the stack in our DFT code, 16 runs (175 atoms): 116 to 274 s each on 16 vCPUs (AMD EPYC, Intel Xeon)."]}